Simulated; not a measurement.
{"formula": "GaAs", "crystal": "GaAs", "space_group": "F-43m", "property": "how much a point defect lowers the lattice thermal conductivity", "of": {"defect": "Mo on Ga's site", "site": "4a (0, 0, 0)", "charge": 1, "unpaired_electrons": 2, "guest's_distance_from_that_site_in_r²SCAN_Å": 0.0, "masses_amu": {"Mo": 96.0, "Ga": 69.7}, "1e20_per_cm3_as_percent_of_the_atoms": 0.23}, "series": ["Defects on Ga's site in GaAs, at a charge of +1, as scatterers of heat", "Mo on Ga's site in GaAs, at each charge, as a scatterer of heat", "Mo on Ga's site in different crystals, at a charge of +1, as a scatterer of heat"], "method": {"programs": "VASP 6.6.1 for the forces, phono3py 4.13 for three-phonon scattering and the Boltzmann equation, FourPhonon 1.3 for four-phonon scattering, and our own scripts for the sum over the three lowest branches, isotope scattering (by Tamura's formula), relaxations, force constants and T-matrix", "steps": ["The defect's spin and starting structure were taken from a separate search of ours in VASP, among several structures. By that search's energies in r²SCAN, set against HSE06's band edges, this is its stable charge for Fermi levels from 0 to 0.95 eV above the valence-band top, in a gap of 1.36 eV.", "It was relaxed in r²SCAN in supercells of 64 and 216 sites, and from r²SCAN's structure in HSE06 and in PBEsol in 64, each at that method's own lattice constants, in a uniform background charge, with its spin held. Since one k-point can distort a defect in the small supercell, r²SCAN relaxed it there with 4 symmetric ones, and the force that one alone then leaves was taken out of the other two methods' relaxations. Its distances and stretching constants are given for the large supercell in r²SCAN, and for the small one in the other two. ", "In each of those, force constants were calculated for the guest and its first neighbours, and for any far-moved or spin-bearing atoms and their neighbours, by moves of ±0.02 Å, with symmetry used for equivalent atoms. In r²SCAN's small supercell that was done for the nearest 17 atoms, out to about the second neighbours, and every method takes the outer ones' part from there. HSE06 and PBEsol take the change from the small supercell to the large one from r²SCAN. Further out, to about 11 Å, the change in the force constants comes from the defect's strain and the pure crystal's third-order constants.", "Each phonon's rate of scattering is the T-matrix's, which holds to all orders for one defect in an endless crystal (after Mingo and others, 2010). It's averaged over the defect's orientations, multiplied by the concentration, and added to the phonon's other rates. A rate that is given for a frequency is a weighted mean over the phonons within about 12% of it, each scaled to it as the fourth power (or within about 20% and as the square, for the pure crystal's). So near a sharp resonance it can be far from the rate at that very frequency. Mass and bonds interfere, so their separate parts don't add up to the whole. A resonance here is a frequency at which one scattering channel's phase shift rises through an odd multiple of π/2, where that channel scatters as strongly as it can. It may be sharp or very broad, and is counted only if the shift goes on by at least 0.1π before it falls back. The shifts are found with the crystal's spectrum smoothed over about 0.2% of its highest frequency, so a resonance that needs a sharper feature of that spectrum, such as a flat band's edge, isn't counted. In 200 tests on coarser grids of frequencies and wavevectors, 96% gave the same result within 3%. In the others the lowest resonance moved by up to 60%, or was found on only one grid.", "The pure crystal was relaxed in each method, at 0 K and with no thermal expansion. HSE06's was relaxed in r²SCAN with the hybrid's change in the forces and stress added, as found in a supercell of 64 atoms.", "Its harmonic force constants come from moving each atom by ±0.02 Å, in r²SCAN in a supercell of 216 atoms. HSE06's and PBEsol's are those, plus the method's own difference from r²SCAN in 64 atoms. Each supercell has one k-point, away from Γ, and a cutoff of 420 eV. The host's Ga has its d shell in the PAW core. The dipoles' long-range part has VASP's Born charges in PBEsol, and the electronic permittivity in r²SCAN from our DFT code. It's multiplied by 1.01 in HSE06 and 0.88 in PBEsol, as fitted to their distant force constants.", "Its third- and fourth-order constants were fitted to the forces in small, randomly shaken supercells, in r²SCAN and in PBEsol. HSE06 has no fit of its own. It takes r²SCAN's, with the third order multiplied by 1.03, the ratio of the two methods' cubic forces in one shaken supercell.", "The conductivity is the lattice's alone, with three-phonon, four-phonon and natural isotope scattering, and is a mean over directions unless one is named. Relaxation times were summed over a mesh of 29,791 wavevectors, except in the three lowest branches, which our own script summed over 6,000 distinct ones that crowd towards Γ. There the three- and four-phonon rates are interpolated, with the three-phonon ones near Γ calculated on meshes two and four times as fine. For longer waves than were calculated, both are taken to fall as the square of the frequency. What the full solution of the Boltzmann equation adds to the relaxation times' result was taken from a mesh of 9,261 wavevectors, and the tunnelling between branches was added."], "known_error": "This method missed our pass mark against measurements at 300 K. For 11 impurities that give few free carriers, r²SCAN's added thermal resistivity is typically off by a factor of 1.6, either way, where the mark was 1.5. The worst three are off by 2.5 to 3, and the conductivity itself typically by 22%. Of 21 pairs of their samples that differ clearly, 15 are in the right order. A twelfth impurity gave no result. It's much worse for dopants that give free carriers. For five in Si, 3C-SiC and GaN, the measured added resistivity is typically four times r²SCAN's, and can be far more, probably because the carriers' own scattering is left out. So these values aren't those of a crystal with that many free carriers. The change in the force constants is cut off beyond the nearest atoms, in every method alike. Against r²SCAN's own forces for a frozen sound wave, on ten dopants, that put the bonds' part of the scattering off by about 10% in the middle of the acoustic band, and by a typical factor of 1.5 (2.7 at worst) at the lowest frequencies tested, either way. Against published calculations of 12 defects, r²SCAN's added resistivity is within 40% for nine. For three shallow dopants it's about two to four times smaller than theirs, which we haven't explained."}, "results": {"r²SCAN": {"mean_conductivity_at_300_K_without_free_carriers_W_per_m_K": {"pure": 43.2, "1e17 per cm³": 43.1, "1e18 per cm³": 43.0, "1e19 per cm³": 41.6, "1e20 per cm³": 33.0, "1e21 per cm³": 16.3}, "defects_per_cm3_that_lower_it_by": {"a tenth": 3.2e+19, "half": 4.7e+20}, "with_1e20_defects_per_cm3": {"fall_at_300_K_percent": 24, "added_thermal_resistivity_at_300_K_m_K_per_kW": 7.1, "conductivity_at_300_K_with_part_of_the_scattering_W_per_m_K": {"the change of mass alone": 40.4, "the change of the bonds alone": 34.0}, "other_conductivities_W_per_m_K": {"at 200 K": {"pure": 70.5, "with_defects": 48.3}, "at 400 K": {"pure": 30.7, "with_defects": 25.1}, "at 600 K": {"pure": 19.0, "with_defects": 16.7}, "with boundaries that limit free paths to 20 nm, at 300 K": {"pure": 7.19, "with_defects": 6.1}, "with boundaries that limit free paths to 100 nm, at 300 K": {"pure": 16.6, "with_defects": 12.8}, "with boundaries that limit free paths to 1000 nm, at 300 K": {"pure": 31.2, "with_defects": 23.1}}, "below_which_half_of_the_heat_is_carried_by_relaxation_times_at_300_K": {"frequency_THz": {"pure": 1.8}, "free_path_nm": {"pure": 190}}, "mean_scattering_rates_of_phonons_at_300_K_per_ns": {"0.5 THz": {"by_the_defects": 0.019, "by_their_mass_alone": 0.0016, "by_their_bonds_alone": 0.018, "in_the_pure_crystal": 2.2}, "1 THz": {"by_the_defects": 0.37, "by_their_mass_alone": 0.034, "by_their_bonds_alone": 0.35, "in_the_pure_crystal": 4.8}, "1.5 THz": {"by_the_defects": 2.7, "by_their_mass_alone": 0.32, "by_their_bonds_alone": 2.6, "in_the_pure_crystal": 9.0}, "2 THz": {"by_the_defects": 17, "by_their_mass_alone": 3.1, "by_their_bonds_alone": 14, "in_the_pure_crystal": 30}, "3 THz": {"by_the_defects": 28, "by_their_mass_alone": 4.2, "by_their_bonds_alone": 25, "in_the_pure_crystal": 49}, "4 THz": {"by_the_defects": 7.0, "by_their_mass_alone": 0.79, "by_their_bonds_alone": 4.0, "in_the_pure_crystal": 85}}}, "lowest_resonance": "none up to 4.7 THz, below which over 90% of the pure crystal's heat is carried", "the_guest's_neighbours": [{"to": "4 As", "distance_Å": 2.47, "stretching_constant_eV_per_Å2": 8.6}], "Ga's_neighbours_in_the_pure_crystal": [{"to": "4 As", "distance_Å": 2.46, "stretching_constant_eV_per_Å2": 5.9}], "principal_stiffnesses_against_moving_that_atom_alone_eV_per_Å2": {"Mo": [14.7, 14.7, 14.7], "Ga in the pure crystal": [9.6, 9.6, 9.6]}}, "HSE06": {"mean_conductivity_at_300_K_without_free_carriers_W_per_m_K": {"pure": 46.9, "1e17 per cm³": 46.9, "1e18 per cm³": 46.7, "1e19 per cm³": 44.9, "1e20 per cm³": 34.7, "1e21 per cm³": 16.8}, "defects_per_cm3_that_lower_it_by": {"a tenth": 2.7e+19, "half": 4.1e+20}, "with_1e20_defects_per_cm3": {"fall_at_300_K_percent": 26, "added_thermal_resistivity_at_300_K_m_K_per_kW": 7.5, "conductivity_at_300_K_with_part_of_the_scattering_W_per_m_K": {"the change of mass alone": 43.9, "the change of the bonds alone": 36.0}, "other_conductivities_W_per_m_K": {"at 200 K": {"pure": 76.5, "with_defects": 50.3}, "at 400 K": {"pure": 33.4, "with_defects": 26.5}, "at 600 K": {"pure": 20.8, "with_defects": 17.8}, "with boundaries that limit free paths to 20 nm, at 300 K": {"pure": 7.42, "with_defects": 6.18}, "with boundaries that limit free paths to 100 nm, at 300 K": {"pure": 17.3, "with_defects": 13.0}, "with boundaries that limit free paths to 1000 nm, at 300 K": {"pure": 33.3, "with_defects": 23.8}}, "below_which_half_of_the_heat_is_carried_by_relaxation_times_at_300_K": {"frequency_THz": {"pure": 1.8}, "free_path_nm": {"pure": 220}}, "mean_scattering_rates_of_phonons_at_300_K_per_ns": {"0.5 THz": {"by_the_defects": 0.02, "by_their_mass_alone": 0.0015, "by_their_bonds_alone": 0.019, "in_the_pure_crystal": 1.9}, "1 THz": {"by_the_defects": 0.39, "by_their_mass_alone": 0.032, "by_their_bonds_alone": 0.37, "in_the_pure_crystal": 4.4}, "1.5 THz": {"by_the_defects": 2.8, "by_their_mass_alone": 0.28, "by_their_bonds_alone": 2.6, "in_the_pure_crystal": 7.9}, "2 THz": {"by_the_defects": 22, "by_their_mass_alone": 2.8, "by_their_bonds_alone": 15, "in_the_pure_crystal": 27}, "3 THz": {"by_the_defects": 30, "by_their_mass_alone": 4.3, "by_their_bonds_alone": 27, "in_the_pure_crystal": 50}, "4 THz": {"by_the_defects": 6.1, "by_their_mass_alone": 0.73, "by_their_bonds_alone": 3.6, "in_the_pure_crystal": 70}}}, "lowest_resonance": "none up to 4.8 THz, below which over 90% of the pure crystal's heat is carried", "the_guest's_neighbours": [{"to": "4 As", "distance_Å": 2.47, "stretching_constant_eV_per_Å2": 8.6}], "Ga's_neighbours_in_the_pure_crystal": [{"to": "4 As", "distance_Å": 2.45, "stretching_constant_eV_per_Å2": 6.1}], "principal_stiffnesses_against_moving_that_atom_alone_eV_per_Å2": {"Mo": [14.4, 14.4, 14.4], "Ga in the pure crystal": [10.0, 10.0, 10.0]}}, "PBEsol": {"mean_conductivity_at_300_K_without_free_carriers_W_per_m_K": {"pure": 36.9, "1e17 per cm³": 36.9, "1e18 per cm³": 36.8, "1e19 per cm³": 35.3, "1e20 per cm³": 27.2, "1e21 per cm³": 13.6}, "defects_per_cm3_that_lower_it_by": {"a tenth": 2.6e+19, "half": 4.2e+20}, "with_1e20_defects_per_cm3": {"fall_at_300_K_percent": 26, "added_thermal_resistivity_at_300_K_m_K_per_kW": 9.7, "conductivity_at_300_K_with_part_of_the_scattering_W_per_m_K": {"the change of mass alone": 34.9, "the change of the bonds alone": 27.9}, "other_conductivities_W_per_m_K": {"at 200 K": {"pure": 61.0, "with_defects": 39.8}, "at 400 K": {"pure": 26.2, "with_defects": 20.8}, "at 600 K": {"pure": 16.1, "with_defects": 13.8}, "with boundaries that limit free paths to 20 nm, at 300 K": {"pure": 6.14, "with_defects": 5.11}, "with boundaries that limit free paths to 100 nm, at 300 K": {"pure": 13.6, "with_defects": 10.3}, "with boundaries that limit free paths to 1000 nm, at 300 K": {"pure": 25.8, "with_defects": 18.3}}, "below_which_half_of_the_heat_is_carried_by_relaxation_times_at_300_K": {"frequency_THz": {"pure": 1.6}, "free_path_nm": {"pure": 250}}, "mean_scattering_rates_of_phonons_at_300_K_per_ns": {"0.5 THz": {"by_the_defects": 0.033, "by_their_mass_alone": 0.002, "by_their_bonds_alone": 0.032, "in_the_pure_crystal": 1.9}, "1 THz": {"by_the_defects": 0.75, "by_their_mass_alone": 0.045, "by_their_bonds_alone": 0.73, "in_the_pure_crystal": 5.0}, "1.5 THz": {"by_the_defects": 7.2, "by_their_mass_alone": 0.56, "by_their_bonds_alone": 6.9, "in_the_pure_crystal": 11}, "2 THz": {"by_the_defects": 33, "by_their_mass_alone": 4.7, "by_their_bonds_alone": 28, "in_the_pure_crystal": 44}, "3 THz": {"by_the_defects": 39, "by_their_mass_alone": 4.1, "by_their_bonds_alone": 36, "in_the_pure_crystal": 70}, "4 THz": {"by_the_defects": 13, "by_their_mass_alone": 1.0, "by_their_bonds_alone": 7.9, "in_the_pure_crystal": 130}}}, "lowest_resonance": "none up to 4.3 THz, below which over 90% of the pure crystal's heat is carried", "the_guest's_neighbours": [{"to": "4 As", "distance_Å": 2.44, "stretching_constant_eV_per_Å2": 9.0}], "Ga's_neighbours_in_the_pure_crystal": [{"to": "4 As", "distance_Å": 2.46, "stretching_constant_eV_per_Å2": 5.9}], "principal_stiffnesses_against_moving_that_atom_alone_eV_per_Å2": {"Mo": [15.2, 15.2, 15.2], "Ga in the pure crystal": [9.3, 9.3, 9.3]}}}, "agreement": "At 300 K, 1e20 of these defects per cm³ lower the mean conductivity by 24% in r²SCAN, 26% in HSE06 and 26% in PBEsol. So the methods roughly agree on the added resistivity, whose largest value is 1.36 times the smallest. Beside that of the Ga that it replaces, the guest's mean stiffness is 53% higher in r²SCAN, 44% higher in HSE06 and 62% higher in PBEsol. In every method the change of the bonds alone scatters more than that of mass. None of them has a resonance in the range that was searched.", "structure": {"host": {"cell_in_Å": {"r²SCAN": {"a": 5.672}, "HSE06": {"a": 5.667}, "PBEsol": {"a": 5.683}}, "sites_in_r²SCAN": [["Ga", "4a", 0.0, 0.0, 0.0], ["As", "4c", 0.25, 0.25, 0.25]], "starting_structure": "a measured one from the Crystallography Open Database"}, "the_guest's_place_in_r²SCAN_as_fractions_of_the_cell": [0.0, 0.0, 0.0], "nearby_atoms_in_r²SCAN_in_Å_from_the_guest_with_x_along_a_and_y_in_the_plane_of_a_and_b": [["Mo", 0.0, 0.0, 0.0], ["As", 1.42, 1.42, 1.42], ["As", -1.42, -1.42, 1.42], ["As", -1.42, 1.42, -1.42], ["As", 1.42, -1.42, -1.42], ["Ga", 2.86, 2.86, -0.02], ["Ga", -2.86, -2.86, -0.02], ["Ga", -2.86, -0.02, -2.86], ["Ga", 0.02, 2.86, -2.86], ["Ga", 2.86, -0.02, 2.86], ["Ga", 0.02, -2.86, 2.86], ["Ga", 2.86, -2.86, 0.02], ["Ga", -0.02, -2.86, -2.86], ["Ga", 2.86, 0.02, -2.86], ["Ga", -2.86, 2.86, 0.02], ["Ga", -2.86, 0.02, 2.86], ["Ga", -0.02, 2.86, 2.86]]}, "notes": {"on all the methods": ["These values are for this defect alone, spread at random, with no clusters or precipitates. The higher concentrations may be far more than the crystal can dissolve.", "A charged defect comes with free carriers or with other defects that balance its charge, and their own scattering is left out, as is any heat that carriers conduct. For a shallow dopant, the free carriers can scatter more than the dopant does.", "The charge's pull on the ions is included only within the supercell. In 16 tests in r²SCAN, carrying it on to 11 Å by Coulomb's law typically raised the added resistivity by about 10% (from −4 to +21%), so it's probably a little low here, unless other charges screen that pull. The rates at the lowest frequencies typically rose by half, and at most nearly threefold, while some others fell. In 56 more tests it moved the lowest resonance by over 10% in about a tenth, and at most by a factor of two.", "Scattering by the defect's spin, or by its hopping between equivalent distortions, is left out.", "Spin–orbit coupling is left out.", "In r²SCAN, the added resistivity at 1e20 per cm³ changes by 0.9% without the finest mesh of wavevectors, by relaxation times, and by 11% if the second neighbours' own force constants come from the strain alone.", "In the small supercell, one k-point leaves a force of up to 0.11 eV/Å in r²SCAN on the structure that was relaxed with several. So the defect feels its periodic images strongly there, and the other methods' differences from r²SCAN are less sure.", "The pure crystal's own force constants and scattering rates were calculated once beforehand, in 113 core-hours, which the runs below leave out.", "VASP prints its BRMIX warning once in a charged cell's first, rough run, since that starts from neutral atoms' density. That one is harmless."], "on r²SCAN": ["Left free, it lost some of the symmetry of r²SCAN's structure in the small supercell, but gained only 1 meV by that. The single k-point lacks that symmetry too and is the likely cause, so it was relaxed again with the symmetry held, and that is the structure used."]}, "run_times": ["r²SCAN relaxation in VASP, 3 runs (64 to 216 atoms): 937 to 2,340 s each on 32 vCPUs (AMD EPYC, Intel Xeon).", "r²SCAN relaxation in VASP (64 atoms): 127 s on 16 vCPUs (AMD EPYC).", "r²SCAN force constants in VASP (64 atoms): 1,225 s on 16 vCPUs (AMD EPYC).", "the change in the force constants, and the supercell's stability, 4 runs: 1 to 2 s each on 4 vCPUs (AMD EPYC, Intel Xeon).", "r²SCAN force constants in VASP, 2 runs (216 atoms): 1,822 to 3,282 s each on 32 vCPUs (AMD EPYC, Intel Xeon).", "the change in the force constants, matched between the supercells, 3 runs: 1 to 2 s each on 4 vCPUs (Intel Xeon).", "the T-matrix, and the Boltzmann equation in phono3py, 3 runs: 286 to 584 s each on 16 vCPUs (AMD EPYC, Intel Xeon).", "the scattering's phase shifts, for any resonances, 3 runs: 69 to 89 s each on 16 vCPUs (AMD EPYC, Intel Xeon).", "HSE06 relaxation in VASP (64 atoms): 780 s on 16 vCPUs (AMD EPYC).", "HSE06 single point, with the orbitals' phases, in VASP (64 atoms): 387 s on 16 vCPUs (Intel Xeon).", "HSE06 force constants in VASP, 2 runs (64 atoms): 1,693 to 1,886 s each on 16 vCPUs (AMD EPYC).", "PBEsol relaxation in VASP (64 atoms): 148 s on 16 vCPUs (AMD EPYC).", "PBEsol force constants in VASP (64 atoms): 422 s on 16 vCPUs (AMD EPYC)."]}